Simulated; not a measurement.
{"material": "amorphous AlTaO₄ on Ge₇Sn", "family": "amorphous insulators on silicon, germanium and other cubic channels", "design": {"channel": "Ge7Sn", "host": "Al", "guest": "Ta", "share": 0.5, "nitrogen": 0}, "what": "one periodic stack of amorphous AlTaO₄ and Ge₇Sn(001), with two interfaces", "formula": "Al23Sn12Ta23Ge76O108", "method": "A stack is periodic, with two abrupt interfaces on Ge₇Sn(001), and has no native oxide, interlayer, hydrogen or fixed charge. The insulator has just enough extra anions to take the electrons of the faces' cut bonds. The channel is an unstrained, ordered cell of eight atoms, and not a random alloy. The insulator was melted and quenched between the faces by the learned potential PET-MAD, with every mass set to 25 u, under restraints that keep the channel whole, its back bonds free of anions, the anions apart and the film unpolarised. Then r²SCAN relaxed it for up to about eight steps at one k-point, with the channel's inner planes held, and lined up the two sides by the potentials at their atoms. The insulator's edges are medians over 6 cells of the glass alone, which PET-MAD quenched and r²SCAN relaxed. They are from PBE0 with 1/ε∞ of exact exchange, in one snapshot of PET-MAD's zero-point and 300 K vibrations. The channel's edges are HSE06's at r²SCAN's lattice, with the valence edge raised as spin–orbit coupling raises r²SCAN's. The code is our DFT code, but for the channel's lattice and spin–orbit shift and the glass's ε∞, which are VASP's.", "check_against_measurements": {"summary": "This method failed its check, against internal photoemission from one group on 12 channels and photoemission from seven groups on silicon. Between channels, a change in the insulator's conduction edge over the channel's valence edge was 0.68 eV off (root mean square), where 0.5 was allowed and predicting no change gives 0.70. A change of insulator was 0.69 eV off for electrons, against 0.64, and 0.87 for holes, against 0.92. Without silica, both were about twice as far off as predicting no change. Against internal photoemission, the conduction edges of insulators other than silica lay 0.5 eV too low on silicon, on average, and 0.5 eV too high on germanium. Barriers for holes were 0.7 eV too high on average, and Al₂O₃'s and HfO₂'s on silicon 0.9 to 2.3 eV too high. Nine of the alloy channels weren't compared, SiGe among them. The channel's gap, which the barrier for electrons subtracts, is unchecked, as are the density, the permittivity and the bonds.", "properties": {}}, "caveats": ["The potential feels no long-range field, and it sets where the ions near the interface end up, and so the interface's dipole. Melting eight pairs again in r²SCAN moved their mean barriers by up to 0.7 eV, and the standard errors leave that out.", "A stack has a gap if r²SCAN gives it over 0.3 eV at its one k-point. The others are averaged in, and the mean is unsound if they are the majority.", "By our own rule, a cell is partly crystallised if its cations' strongest Bragg peak is over half a perfect crystal's. Glassy ones have 0.15 to 0.4 of it, and some lie between.", "The hybrid's gaps of these glasses can miss those of real films by about 2 eV either way. Silica's is 9.9 eV against a measured 8.9 (Afanas'ev and Stesmans, 2000)."], "caution": "Some of these results are doubtful; see the notes after them.", "against_photoemission": "This very pair wasn't compared. In the check's Al₂O₃ on Ge₇Sn, the insulator's conduction edge over the channel's valence edge is within 0.1 eV of one group's measured value, and the barrier for holes is 0.97 eV above what follows from that group's gap of the insulator. This design may miss by another amount.", "this_stack": {"electron_barrier_ev": 2.378, "hole_barrier_ev": 3.964, "r2scan_gap_at_one_k_point_ev": 0.532}, "mean_of_all_stacks": {"electron_barrier_ev": 2.465, "hole_barrier_ev": 3.878, "percent_with_a_gap": 80.0}, "partly_crystallised": false, "strongest_bragg_peak_of_the_cations": 0.254, "mean_atom_of_the_channel_faces": {"bonds_to_insulator_anions": 2.0, "bonds_to_insulator_cations": 0.0, "bonds_along_the_face": 0.0, "share_with_under_four_bonds": 0.0}, "largest_force_left_ev_angstrom": 0.092, "quench_ps": 14.4, "structure_from_learned_potential": {"lattice_angstrom": [[11.592, 0.0, 0.0], [0.0, 11.592, 0.0], [0.0, 0.0, 31.901]], "sites_fractional": [["Ge", 0.9971, 0.9842, 0.4603], ["Ge", 0.284, 0.2904, 0.4402], ["Ge", 0.987, 0.4783, 0.4622], ["Ge", 0.2789, 0.7626, 0.468], ["Ge", 0.4853, 0.9741, 0.4672], ["Ge", 0.7786, 0.2744, 0.4577], ["Ge", 0.4992, 0.4659, 0.4517], ["Ge", 0.7738, 0.7889, 0.4567], ["Ge", 0.1251, 0.3937, 0.4073], ["Sn", 0.3921, 0.1141, 0.41], ["Ge", 0.1393, 0.8708, 0.4169], ["Sn", 0.3838, 0.63, 0.4134], ["Ge", 0.6393, 0.3668, 0.4073], ["Sn", 0.8871, 0.127, 0.411], ["Ge", 0.626, 0.8869, 0.4133], ["Sn", 0.8772, 0.6257, 0.4141], ["Ge", 0.0102, 0.2591, 0.3634], ["Ge", 0.247, 0.9949, 0.3656], ["Ge", 0.0095, 0.7554, 0.3671], ["Ge", 0.2523, 0.5084, 0.3629], ["Ge", 0.5104, 0.252, 0.3625], ["Ge", 0.7482, 0.0021, 0.3649], ["Ge", 0.5104, 0.7595, 0.3655], ["Ge", 0.7501, 0.501, 0.3638], ["Ge", 0.125, 0.125, 0.3195], ["Ge", 0.375, 0.375, 0.3195], ["Ge", 0.125, 0.625, 0.3195], ["Ge", 0.375, 0.875, 0.3195], ["Ge", 0.625, 0.125, 0.3195], ["Ge", 0.875, 0.375, 0.3195], ["Ge", 0.625, 0.625, 0.3195], ["Ge", 0.875, 0.875, 0.3195], ["Ge", 0.0041, 0.9959, 0.2755], ["Ge", 0.2459, 0.2541, 0.2755], ["Ge", 0.0041, 0.4959, 0.2755], ["Ge", 0.2459, 0.7541, 0.2755], ["Ge", 0.5041, 0.9959, 0.2755], ["Ge", 0.7459, 0.2541, 0.2755], ["Ge", 0.5041, 0.4959, 0.2755], ["Ge", 0.7459, 0.7541, 0.2755], ["Ge", 0.125, 0.375, 0.2286], ["Sn", 0.375, 0.125, 0.2286], ["Ge", 0.125, 0.875, 0.2286], ["Sn", 0.375, 0.625, 0.2286], ["Ge", 0.625, 0.375, 0.2286], ["Sn", 0.875, 0.125, 0.2286], ["Ge", 0.625, 0.875, 0.2286], ["Sn", 0.875, 0.625, 0.2286], ["Ge", 0.0041, 0.2541, 0.1817], ["Ge", 0.2459, 0.9959, 0.1817], ["Ge", 0.0041, 0.7541, 0.1817], ["Ge", 0.2459, 0.4959, 0.1817], ["Ge", 0.5041, 0.2541, 0.1817], ["Ge", 0.7459, 0.9959, 0.1817], ["Ge", 0.5041, 0.7541, 0.1817], ["Ge", 0.7459, 0.4959, 0.1817], ["Ge", 0.125, 0.125, 0.1378], ["Ge", 0.375, 0.375, 0.1378], ["Ge", 0.125, 0.625, 0.1378], ["Ge", 0.375, 0.875, 0.1378], ["Ge", 0.625, 0.125, 0.1378], ["Ge", 0.875, 0.375, 0.1378], ["Ge", 0.625, 0.625, 0.1378], ["Ge", 0.875, 0.875, 0.1378], ["Ge", 0.0049, 0.9943, 0.0906], ["Ge", 0.245, 0.2589, 0.0936], ["Ge", 0.9927, 0.5078, 0.0925], ["Ge", 0.2486, 0.753, 0.0965], ["Ge", 0.4946, 0.0018, 0.0911], ["Ge", 0.7662, 0.2368, 0.0959], ["Ge", 0.5095, 0.4883, 0.0952], ["Ge", 0.7397, 0.7609, 0.0905], ["Ge", 0.1286, 0.3934, 0.0507], ["Sn", 0.3517, 0.1233, 0.0404], ["Ge", 0.1295, 0.863, 0.0481], ["Sn", 0.3842, 0.6297, 0.0513], ["Ge", 0.6378, 0.3543, 0.0559], ["Sn", 0.8916, 0.1286, 0.0387], ["Ge", 0.6101, 0.8767, 0.0415], ["Sn", 0.8673, 0.6375, 0.0406], ["Ge", 0.0591, 0.254, 0.0009], ["Ge", 0.2643, 0.9508, 0.9962], ["Ge", 0.0307, 0.7362, 0.997], ["Ge", 0.2311, 0.5329, 0.0029], ["Ge", 0.5264, 0.2327, 0.0081], ["Ge", 0.7186, 0.024, 0.9981], ["Ge", 0.4749, 0.7575, 0.9912], ["Ge", 0.7209, 0.4937, 0.0074], ["O", 0.2827, 0.1892, 0.6886], ["Ta", 0.2426, 0.932, 0.5871], ["Ta", 0.4571, 0.7148, 0.6123], ["O", 0.3666, 0.1989, 0.8166], ["Al", 0.6199, 0.7538, 0.7554], ["O", 0.384, 0.3752, 0.4704], ["O", 0.5929, 0.5991, 0.7679], ["Al", 0.5981, 0.3589, 0.8543], ["O", 0.9216, 0.0821, 0.5976], ["O", 0.826, 0.5702, 0.6535], ["O", 0.9207, 0.4703, 0.8967], ["Al", 0.7546, 0.1737, 0.7917], ["O", 0.1138, 0.9409, 0.726], ["Ta", 0.4872, 0.489, 0.9502], ["O", 0.2824, 0.0601, 0.6196], ["Al", 0.7509, 0.9619, 0.7179], ["Al", 0.3153, 0.4884, 0.6044], ["O", 0.9703, 0.6542, 0.7354], ["O", 0.501, 0.4074, 0.813], ["Al", 0.4109, 0.1249, 0.7026], ["O", 0.6275, 0.2316, 0.8159], ["O", 0.1906, 0.47, 0.5725], ["Ta", 0.0059, 0.8138, 0.7584], ["O", 0.6174, 0.8959, 0.7229], ["O", 0.3087, 0.6257, 0.6297], ["Ta", 0.0317, 0.296, 0.8068], ["Al", 0.8283, 0.514, 0.6013], ["O", 0.4491, 0.0258, 0.8651], ["O", 0.2253, 0.6917, 0.512], ["Al", 0.3203, 0.0645, 0.8386], ["O", 0.9965, 0.7469, 0.6617], ["Ta", 0.738, 0.8131, 0.9229], ["O", 0.969, 0.9698, 0.783], ["O", 0.4796, 0.2205, 0.7417], ["O", 0.1905, 0.9912, 0.9477], ["O", 0.0237, 0.0415, 0.5126], ["Ta", 0.1453, 0.698, 0.6442], ["Ta", 0.7448, 0.7679, 0.5639], ["O", 0.8839, 0.2632, 0.7795], ["O", 0.754, 0.4577, 0.955], ["Ta", 0.0583, 0.5233, 0.7278], ["O", 0.4633, 0.7524, 0.7373], ["Ta", 0.8721, 0.2605, 0.7105], ["O", 0.8602, 0.8518, 0.719], ["O", 0.0468, 0.4569, 0.7895], ["O", 0.3562, 0.3648, 0.6309], ["Al", 0.0703, 0.3676, 0.5854], ["O", 0.6104, 0.1273, 0.9779], ["O", 0.5389, 0.0408, 0.5118], ["O", 0.9102, 0.7807, 0.8041], ["Al", 0.963, 0.9767, 0.5599], ["Ta", 0.212, 0.8073, 0.8416], ["O", 0.3563, 0.6096, 0.7958], ["O", 0.5876, 0.8393, 0.9072], ["O", 0.1081, 0.674, 0.5893], ["O", 0.4781, 0.6702, 0.9416], ["O", 0.4995, 0.3325, 0.9671], ["O", 0.6925, 0.4538, 0.5852], ["O", 0.208, 0.5431, 0.7523], ["Al", 0.2407, 0.146, 0.936], ["O", 0.9456, 0.4338, 0.5951], ["O", 0.5322, 0.1532, 0.671], ["O", 0.207, 0.8567, 0.6461], ["Ta", 0.2209, 0.52, 0.8165], ["O", 0.8315, 0.6386, 0.5689], ["O", 0.6772, 0.1195, 0.5824], ["O", 0.1961, 0.2162, 0.4771], ["O", 0.5738, 0.5431, 0.9962], ["Ta", 0.8157, 0.9162, 0.8131], ["Al", 0.9518, 0.3265, 0.9093], ["O", 0.2613, 0.3015, 0.9213], ["O", 0.0051, 0.2684, 0.8618], ["O", 0.0464, 0.5272, 0.5083], ["O", 0.1217, 0.2904, 0.6306], ["O", 0.1561, 0.6345, 0.846], ["Al", 0.0503, 0.0624, 0.7498], ["O", 0.6964, 0.6845, 0.7106], ["Al", 0.591, 0.2557, 0.7042], ["O", 0.8149, 0.262, 0.6547], ["O", 0.1169, 0.5505, 0.6745], ["O", 0.3505, 0.8106, 0.5798], ["O", 0.8914, 0.8785, 0.4725], ["O", 0.0277, 0.3232, 0.9545], ["O", 0.4835, 0.2669, 0.8819], ["Ta", 0.17, 0.1628, 0.5304], ["O", 0.0498, 0.2526, 0.5499], ["O", 0.7594, 0.0316, 0.7676], ["O", 0.2733, 0.2294, 0.5669], ["O", 0.7345, 0.4215, 0.8504], ["O", 0.7772, 0.9736, 0.9482], ["O", 0.577, 0.4614, 0.9009], ["O", 0.7726, 0.6704, 0.8933], ["Al", 0.2378, 0.8911, 0.6995], ["O", 0.3695, 0.9737, 0.7096], ["O", 0.545, 0.6098, 0.6498], ["O", 0.1063, 0.1742, 0.7798], ["O", 0.3643, 0.8529, 0.9738], ["Al", 0.337, 0.6491, 0.7389], ["O", 0.3903, 0.8618, 0.4838], ["O", 0.2447, 0.74, 0.7085], ["O", 0.6594, 0.0862, 0.8974], ["O", 0.1888, 0.1789, 0.9889], ["Ta", 0.8309, 0.7207, 0.6728], ["O", 0.0847, 0.9107, 0.58], ["O", 0.2407, 0.1369, 0.8777], ["O", 0.8222, 0.0934, 0.8363], ["O", 0.7322, 0.7521, 0.9746], ["O", 0.2621, 0.9453, 0.8151], ["Al", 0.0649, 0.9279, 0.9245], ["O", 0.2484, 0.0142, 0.5358], ["O", 0.5281, 0.2826, 0.5504], ["Ta", 0.7876, 0.1217, 0.6233], ["Ta", 0.5616, 0.4362, 0.554], ["Al", 0.481, 0.7377, 0.8894], ["Al", 0.6095, 0.1583, 0.5345], ["O", 0.8168, 0.9038, 0.8731], ["Al", 0.5011, 0.5654, 0.8104], ["Ta", 0.7678, 0.5099, 0.8984], ["O", 0.584, 0.7382, 0.5764], ["O", 0.441, 0.5294, 0.5752], ["Ta", 0.5066, 0.1157, 0.9067], ["O", 0.1346, 0.6327, 0.9789], ["O", 0.8367, 0.898, 0.5573], ["Ta", 0.5698, 0.554, 0.7042], ["O", 0.105, 0.8658, 0.8769], ["O", 0.5369, 0.6462, 0.8529], ["O", 0.8815, 0.3751, 0.4774], ["O", 0.4724, 0.8306, 0.6509], ["O", 0.5795, 0.4923, 0.4992], ["O", 0.9634, 0.1335, 0.7121], ["O", 0.9789, 0.0476, 0.9139], ["Ta", 0.8281, 0.0835, 0.8972], ["O", 0.6892, 0.828, 0.798], ["O", 0.1409, 0.7727, 0.785], ["O", 0.7633, 0.7942, 0.6293], ["O", 0.4161, 0.5346, 0.7157], ["O", 0.7101, 0.2203, 0.5012], ["O", 0.7626, 0.0288, 0.6691], ["O", 0.3263, 0.4713, 0.8619], ["O", 0.9929, 0.8229, 0.9541], ["O", 0.8293, 0.2364, 0.9136], ["O", 0.617, 0.4032, 0.697], ["Ta", 0.2668, 0.23, 0.6316], ["Al", 0.4891, 0.2603, 0.7931], ["Ta", 0.3116, 0.3063, 0.8679], ["O", 0.9661, 0.3917, 0.7136], ["Al", 0.1409, 0.596, 0.5422], ["O", 0.1942, 0.3484, 0.8251], ["O", 0.3891, 0.1073, 0.947], ["O", 0.3431, 0.7822, 0.8732], ["Al", 0.4821, 0.87, 0.7028], ["O", 0.3274, 0.4972, 0.9609], ["O", 0.7211, 0.2265, 0.7332], ["O", 0.7104, 0.7554, 0.5051]]}, "structure_after_r2scan": {"lattice_angstrom": [[11.592, 0.0, 0.0], [0.0, 11.592, 0.0], [0.0, 0.0, 31.901]], "sites_fractional": [["Ge", 0.9802, 0.9803, 0.4583], ["Ge", 0.2721, 0.2905, 0.4383], ["Ge", 0.9736, 0.481, 0.4601], ["Ge", 0.2671, 0.7677, 0.4647], ["Ge", 0.4728, 0.9789, 0.463], ["Ge", 0.7637, 0.2781, 0.4576], ["Ge", 0.4856, 0.4662, 0.4497], ["Ge", 0.7598, 0.7874, 0.4546], ["Ge", 0.1152, 0.3946, 0.4073], ["Sn", 0.3814, 0.1194, 0.4075], ["Ge", 0.1299, 0.8745, 0.4164], ["Sn", 0.376, 0.6326, 0.413], ["Ge", 0.6289, 0.3688, 0.4071], ["Sn", 0.8756, 0.1309, 0.4119], ["Ge", 0.6177, 0.8896, 0.4123], ["Sn", 0.8677, 0.6284, 0.4128], ["Ge", 0.0064, 0.2562, 0.3632], ["Ge", 0.2419, 0.9928, 0.3641], ["Ge", 0.0063, 0.7545, 0.3662], ["Ge", 0.2482, 0.5056, 0.3628], ["Ge", 0.5085, 0.2504, 0.3613], ["Ge", 0.7453, 0.0009, 0.364], ["Ge", 0.5077, 0.7575, 0.3645], ["Ge", 0.7457, 0.4984, 0.3629], ["Ge", 0.125, 0.125, 0.3195], ["Ge", 0.375, 0.375, 0.3195], ["Ge", 0.125, 0.625, 0.3195], ["Ge", 0.375, 0.875, 0.3195], ["Ge", 0.625, 0.125, 0.3195], ["Ge", 0.875, 0.375, 0.3195], ["Ge", 0.625, 0.625, 0.3195], ["Ge", 0.875, 0.875, 0.3195], ["Ge", 0.0041, 0.9959, 0.2755], ["Ge", 0.2459, 0.2541, 0.2755], ["Ge", 0.0041, 0.4959, 0.2755], ["Ge", 0.2459, 0.7541, 0.2755], ["Ge", 0.5041, 0.9959, 0.2755], ["Ge", 0.7459, 0.2541, 0.2755], ["Ge", 0.5041, 0.4959, 0.2755], ["Ge", 0.7459, 0.7541, 0.2755], ["Ge", 0.125, 0.375, 0.2286], ["Sn", 0.375, 0.125, 0.2286], ["Ge", 0.125, 0.875, 0.2286], ["Sn", 0.375, 0.625, 0.2286], ["Ge", 0.625, 0.375, 0.2286], ["Sn", 0.875, 0.125, 0.2286], ["Ge", 0.625, 0.875, 0.2286], ["Sn", 0.875, 0.625, 0.2286], ["Ge", 0.0041, 0.2541, 0.1817], ["Ge", 0.2459, 0.9959, 0.1817], ["Ge", 0.0041, 0.7541, 0.1817], ["Ge", 0.2459, 0.4959, 0.1817], ["Ge", 0.5041, 0.2541, 0.1817], ["Ge", 0.7459, 0.9959, 0.1817], ["Ge", 0.5041, 0.7541, 0.1817], ["Ge", 0.7459, 0.4959, 0.1817], ["Ge", 0.125, 0.125, 0.1378], ["Ge", 0.375, 0.375, 0.1378], ["Ge", 0.125, 0.625, 0.1378], ["Ge", 0.375, 0.875, 0.1378], ["Ge", 0.625, 0.125, 0.1378], ["Ge", 0.875, 0.375, 0.1378], ["Ge", 0.625, 0.625, 0.1378], ["Ge", 0.875, 0.875, 0.1378], ["Ge", 0.0014, 0.9952, 0.0904], ["Ge", 0.2436, 0.2569, 0.0936], ["Ge", 0.9929, 0.506, 0.0927], ["Ge", 0.2474, 0.7537, 0.0963], ["Ge", 0.4973, 0.9963, 0.0915], ["Ge", 0.7627, 0.2385, 0.0962], ["Ge", 0.5091, 0.4885, 0.0952], ["Ge", 0.7399, 0.7588, 0.0903], ["Ge", 0.1213, 0.3845, 0.0505], ["Sn", 0.351, 0.1135, 0.0438], ["Ge", 0.1233, 0.8608, 0.0484], ["Sn", 0.3743, 0.6205, 0.0516], ["Ge", 0.6334, 0.3511, 0.0552], ["Sn", 0.8784, 0.1256, 0.0378], ["Ge", 0.607, 0.868, 0.0405], ["Sn", 0.8617, 0.6298, 0.0398], ["Ge", 0.0347, 0.2576, 0.9997], ["Ge", 0.2538, 0.9525, 0.9967], ["Ge", 0.027, 0.7302, 0.9985], ["Ge", 0.2232, 0.5238, 0.0036], ["Ge", 0.5163, 0.2276, 0.0096], ["Ge", 0.706, 0.0173, 0.9975], ["Ge", 0.4613, 0.7518, 0.9937], ["Ge", 0.7148, 0.4872, 0.0055], ["O", 0.2616, 0.1863, 0.6829], ["Ta", 0.2242, 0.931, 0.5845], ["Ta", 0.4376, 0.7115, 0.6098], ["O", 0.3503, 0.1872, 0.8178], ["Al", 0.5971, 0.7485, 0.7541], ["O", 0.3697, 0.3762, 0.4691], ["O", 0.5674, 0.5948, 0.7672], ["Al", 0.5758, 0.3514, 0.8539], ["O", 0.8898, 0.0934, 0.5953], ["O", 0.8062, 0.5654, 0.6521], ["O", 0.9045, 0.4651, 0.8915], ["Al", 0.7322, 0.1683, 0.791], ["O", 0.0908, 0.938, 0.7239], ["Ta", 0.4758, 0.4829, 0.9511], ["O", 0.2781, 0.0547, 0.6155], ["Al", 0.7283, 0.9563, 0.7162], ["Al", 0.297, 0.4893, 0.6013], ["O", 0.9507, 0.6493, 0.734], ["O", 0.4788, 0.4001, 0.8123], ["Al", 0.3871, 0.1219, 0.6998], ["O", 0.6046, 0.2239, 0.8155], ["O", 0.1731, 0.4741, 0.5691], ["Ta", 0.9864, 0.8098, 0.7566], ["O", 0.5951, 0.8898, 0.7216], ["O", 0.2876, 0.6225, 0.6287], ["Ta", 0.0122, 0.2895, 0.8058], ["Al", 0.8111, 0.512, 0.5994], ["O", 0.4312, 0.0216, 0.8724], ["O", 0.209, 0.6976, 0.5085], ["Al", 0.3082, 0.0536, 0.8417], ["O", 0.9761, 0.7429, 0.6599], ["Ta", 0.7194, 0.8057, 0.9213], ["O", 0.9459, 0.9656, 0.7807], ["O", 0.4529, 0.2161, 0.7405], ["O", 0.1827, 0.9807, 0.9466], ["O", 0.002, 0.0405, 0.5114], ["Ta", 0.1258, 0.6972, 0.6419], ["Ta", 0.7273, 0.7669, 0.5617], ["O", 0.862, 0.2577, 0.7787], ["O", 0.7444, 0.4538, 0.9524], ["Ta", 0.0375, 0.5185, 0.725], ["O", 0.4399, 0.7483, 0.7358], ["Ta", 0.8457, 0.2584, 0.7107], ["O", 0.8382, 0.847, 0.7175], ["O", 0.0289, 0.4495, 0.7875], ["O", 0.3403, 0.3619, 0.6249], ["Al", 0.0527, 0.3692, 0.5794], ["O", 0.5911, 0.116, 0.9775], ["O", 0.525, 0.0467, 0.5077], ["O", 0.8893, 0.7775, 0.8021], ["Al", 0.9387, 0.9852, 0.56], ["Ta", 0.195, 0.7973, 0.842], ["O", 0.3335, 0.6041, 0.7944], ["O", 0.5681, 0.8295, 0.907], ["O", 0.0928, 0.6816, 0.586], ["O", 0.4588, 0.6634, 0.9438], ["O", 0.4943, 0.3254, 0.9675], ["O", 0.6753, 0.4531, 0.5831], ["O", 0.1861, 0.5397, 0.7503], ["Al", 0.2179, 0.1413, 0.9352], ["O", 0.9292, 0.4317, 0.5938], ["O", 0.5116, 0.1507, 0.6699], ["O", 0.1877, 0.8541, 0.6445], ["Ta", 0.1977, 0.5118, 0.814], ["O", 0.815, 0.6388, 0.568], ["O", 0.6447, 0.1223, 0.582], ["O", 0.1875, 0.1995, 0.4725], ["O", 0.5678, 0.5374, 0.9954], ["Ta", 0.7931, 0.9114, 0.8114], ["Al", 0.9374, 0.3246, 0.9087], ["O", 0.2309, 0.2975, 0.9189], ["O", 0.99, 0.2622, 0.8612], ["O", 0.0281, 0.532, 0.507], ["O", 0.1064, 0.286, 0.6234], ["O", 0.1332, 0.6262, 0.8438], ["Al", 0.0246, 0.0589, 0.7471], ["O", 0.6747, 0.6785, 0.7098], ["Al", 0.5678, 0.2521, 0.704], ["O", 0.7816, 0.26, 0.6556], ["O", 0.0956, 0.548, 0.6721], ["O", 0.3301, 0.8056, 0.5779], ["O", 0.8812, 0.8706, 0.4716], ["O", 0.9984, 0.3423, 0.9569], ["O", 0.4623, 0.2631, 0.8833], ["Ta", 0.1471, 0.1543, 0.5251], ["O", 0.0363, 0.2605, 0.5415], ["O", 0.7362, 0.0262, 0.7663], ["O", 0.2536, 0.2176, 0.5619], ["O", 0.7123, 0.4128, 0.8491], ["O", 0.76, 0.9662, 0.9471], ["O", 0.5591, 0.4553, 0.9009], ["O", 0.7546, 0.665, 0.8905], ["Al", 0.2155, 0.8879, 0.6979], ["O", 0.3471, 0.9701, 0.7077], ["O", 0.5226, 0.6054, 0.6485], ["O", 0.0833, 0.1684, 0.7774], ["O", 0.3617, 0.8578, 0.9766], ["Al", 0.3138, 0.6447, 0.7374], ["O", 0.3814, 0.8639, 0.4799], ["O", 0.2209, 0.7372, 0.7074], ["O", 0.644, 0.0902, 0.8978], ["O", 0.146, 0.1674, 0.9835], ["Ta", 0.81, 0.7157, 0.6716], ["O", 0.0625, 0.9318, 0.583], ["O", 0.2207, 0.1289, 0.8774], ["O", 0.8025, 0.0884, 0.8352], ["O", 0.7181, 0.744, 0.9726], ["O", 0.2557, 0.9331, 0.8169], ["Al", 0.0535, 0.9213, 0.9249], ["O", 0.2272, 0.0038, 0.532], ["O", 0.5056, 0.2877, 0.5474], ["Ta", 0.7556, 0.1225, 0.6227], ["Ta", 0.5437, 0.4395, 0.552], ["Al", 0.4606, 0.7274, 0.8911], ["Al", 0.5892, 0.1637, 0.5324], ["O", 0.795, 0.8993, 0.8715], ["Al", 0.4773, 0.5589, 0.81], ["Ta", 0.7523, 0.5043, 0.8956], ["O", 0.5669, 0.7381, 0.5751], ["O", 0.423, 0.5358, 0.5733], ["Ta", 0.4915, 0.1175, 0.9118], ["O", 0.1299, 0.6266, 0.9799], ["O", 0.8169, 0.8995, 0.5574], ["Ta", 0.5468, 0.5504, 0.703], ["O", 0.0883, 0.8589, 0.8764], ["O", 0.5123, 0.6374, 0.8531], ["O", 0.8653, 0.3815, 0.4757], ["O", 0.4509, 0.8252, 0.6495], ["O", 0.5636, 0.4952, 0.4977], ["O", 0.937, 0.1309, 0.71], ["O", 0.9622, 0.0362, 0.913], ["Ta", 0.8119, 0.0773, 0.8963], ["O", 0.6668, 0.8221, 0.7967], ["O", 0.1198, 0.7725, 0.7847], ["O", 0.7431, 0.7899, 0.6286], ["O", 0.3927, 0.5307, 0.7141], ["O", 0.6965, 0.2282, 0.5024], ["O", 0.7375, 0.0233, 0.6674], ["O", 0.3033, 0.4633, 0.8595], ["O", 0.9879, 0.816, 0.9557], ["O", 0.8193, 0.2295, 0.9134], ["O", 0.5941, 0.3992, 0.6969], ["Ta", 0.2516, 0.2272, 0.6252], ["Al", 0.4673, 0.2526, 0.7924], ["Ta", 0.2902, 0.2986, 0.8669], ["O", 0.9414, 0.3885, 0.7125], ["Al", 0.1258, 0.6021, 0.539], ["O", 0.1757, 0.3389, 0.8224], ["O", 0.3667, 0.1177, 0.9494], ["O", 0.3209, 0.7683, 0.8758], ["Al", 0.4598, 0.8658, 0.7012], ["O", 0.3151, 0.4808, 0.9609], ["O", 0.6951, 0.2228, 0.7342], ["O", 0.696, 0.7531, 0.5033]]}, "definitions": "The barrier for holes is the channel's valence edge less the insulator's, and that for electrons is the insulator's conduction edge less the channel's. By our own rule, the glass's valence edge passes over one filled level for every 20 anions, which in oxides usually puts it 0.2 to 0.7 eV under the highest, and with nitrogen can put it further. Its conduction edge passes over up to as many empty levels that are spread over fewer than ten atoms.", "notes_on_the_results": {"caveats": ["The channel has next to no gap in this calculation, and any that the real one has would lower the barrier for electrons."]}, "run_times": ["r²SCAN and HSE06 on the channel's crystal in our DFT code (8 atoms): 55 s on 16 vCPUs (Intel Xeon).", "melt, quench and vibrations of the glass with PET-MAD, 6 runs (108 atoms): 1,697 to 1,790 s each on 4 vCPUs (AMD EPYC).", "r²SCAN relaxation of the glass in our DFT code, 6 runs (108 atoms): 125 to 575 s each on 16 vCPUs (AMD EPYC).", "levels of the glass in our DFT code, once with HSE06 and twice with dielectric-dependent PBE0, 6 runs (108 atoms): 189 to 618 s each on 16 vCPUs (AMD EPYC, Intel Xeon).", "melt and quench of the insulator on the channel with PET-MAD, 10 runs (242 atoms): 576 to 2,138 s each on 16 vCPUs (AMD EPYC, Intel Xeon).", "r²SCAN relaxation of the stack in our DFT code, 10 runs (242 atoms): 226 to 485 s each on 16 vCPUs (AMD EPYC, Intel Xeon)."]}